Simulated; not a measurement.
{"formula": "FrCr5S8", "space_group": "C2/m", "property": "band gap", "method": {"name": "HSE06, without phonons or spin–orbit coupling, but for the values that name the coupling", "program": "dft", "known_error": "In our tests on 44 magnetic insulators of 3d metals, HSE06 missed the measured gap, mostly an edge of absorption, by 0.7 eV on average, and was usually too wide."}, "notes": ["Whether the gap is direct is judged in the zone of the magnetic cell, which is twice as large as the crystal's primitive cell and folds its bands.", "HSE06 can open a false gap in a magnetic chalcogenide, pnictide or intermetallic compound of V, Cr, Fe, Co or Ni that is really a metal, or make a real gap far too wide: in one of our tests three times the measured one.", "That is with the moments along c, and is only an estimate, since a magnet's band edges may be other states in the two methods.", "The remaining notes are on the crystal's structure and ground state.", "Nearly all the compounds of Fr from which the hull is built are copies of like elements' compounds, so a missing competing phase is likelier than usual.", "r²SCAN can choose the wrong magnetic order, or give one to a crystal that really has none."], "values": {"band_gap_eV": 2.08, "gap_type": "direct", "least_direct_gap_eV": 2.08, "band_gap_with_spin_orbit_eV": 2.07}, "structure": {"cell": {"a": 18.101, "b": 3.53, "c": 8.863, "beta": 105.32}, "sites": [["Fr", "2a", 0, 0, 0], ["Cr", "2d", 0, 0.5, 0.5], ["Cr", "4i", 0.1622, 0, 0.4862], ["Cr", "4i", 0.2058, 0, 0.8327], ["S", "4i", 0.0763, 0, 0.6488], ["S", "4i", 0.2593, 0, 0.3399], ["S", "4i", 0.3264, 0, 0.0179], ["S", "4i", 0.4099, 0, 0.6569]], "relaxed_in": "r²SCAN", "starting_structure": "a guess, made by putting other elements into another crystal's structure, with its cell estimated from like compounds, by learned potentials and a fit to DFT's volumes"}, "ground_state": {"method": "r²SCAN", "program": "dft", "energy_above_hull_meV_per_atom": 0, "band_gap_eV": 1.3, "band_gap_with_spin_orbit_eV": 1.29, "magnetic_order": "antiferromagnetic"}, "notes_on_the_results": {"notes": ["The gap with spin–orbit coupling is HSE06's, less the 0.01 eV that the coupling takes from the gap in r²SCAN on this structure."]}, "run_times": {"this_property": ["HSE06 single point with band energies (28 atoms, 12 k-points, bands at 3 k-points, spin-polarised): 48 s on 32 vCPUs (Intel Xeon)."]}}